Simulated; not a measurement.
{"material": "amorphous Al₀.₉B₀.₁O₁.₅ on Si", "family": "amorphous insulators on silicon, germanium and other cubic channels", "design": {"channel": "Si", "host": "Al", "guest": "B", "share": 0.1, "nitrogen": 0}, "what": "one periodic stack of amorphous Al₀.₉B₀.₁O₁.₅ and Si(001), with two interfaces", "formula": "Al49B5O97Si88", "method": "A stack is periodic, with two abrupt interfaces on Si(001), and has no native oxide, interlayer, hydrogen or fixed charge. The insulator has just enough extra anions to take the electrons of the faces' cut bonds. The insulator was melted and quenched between the faces by the learned potential PET-MAD, with every mass set to 25 u, under restraints that keep the channel whole, its back bonds free of anions, the anions apart and the film unpolarised. Then r²SCAN relaxed it for up to about eight steps at one k-point, with the channel's inner planes held, and lined up the two sides by the potentials at their atoms. The insulator's edges are medians over 6 cells of the glass alone, which PET-MAD quenched and r²SCAN relaxed. They are from PBE0 with 1/ε∞ of exact exchange, in one snapshot of PET-MAD's zero-point and 300 K vibrations. The channel's edges are HSE06's at r²SCAN's lattice, with the valence edge raised as spin–orbit coupling raises r²SCAN's. The code is our DFT code, but for the channel's lattice and spin–orbit shift and the glass's ε∞, which are VASP's.", "check_against_measurements": {"summary": "This method failed its check, against internal photoemission from one group on 12 channels and photoemission from seven groups on silicon. Between channels, a change in the insulator's conduction edge over the channel's valence edge was 0.68 eV off (root mean square), where 0.5 was allowed and predicting no change gives 0.70. A change of insulator was 0.69 eV off for electrons, against 0.64, and 0.87 for holes, against 0.92. Without silica, both were about twice as far off as predicting no change. Against internal photoemission, the conduction edges of insulators other than silica lay 0.5 eV too low on silicon, on average, and 0.5 eV too high on germanium. Barriers for holes were 0.7 eV too high on average, and Al₂O₃'s and HfO₂'s on silicon 0.9 to 2.3 eV too high. Nine of the alloy channels weren't compared, SiGe among them. The channel's gap, which the barrier for electrons subtracts, is unchecked, as are the density, the permittivity and the bonds.", "properties": {}}, "caveats": ["The potential feels no long-range field, and it sets where the ions near the interface end up, and so the interface's dipole. Melting eight pairs again in r²SCAN moved their mean barriers by up to 0.7 eV, and the standard errors leave that out.", "A stack has a gap if r²SCAN gives it over 0.3 eV at its one k-point. The others are averaged in, and the mean is unsound if they are the majority.", "By our own rule, a cell is partly crystallised if its cations' strongest Bragg peak is over half a perfect crystal's. Glassy ones have 0.15 to 0.4 of it, and some lie between.", "The hybrid's gaps of these glasses can miss those of real films by about 2 eV either way. Silica's is 9.9 eV against a measured 8.9 (Afanas'ev and Stesmans, 2000)."], "why_null": "On silicon, melts by this potential put the conduction edges of Al₂O₃, AlN and ZrO₂ 0.9 to 1.7 eV below those from internal photoemission, so such melts' barriers are left null where the cations are mostly Al or mostly Zr.", "against_photoemission": "This very pair wasn't compared. In the check's Al₂O₃ on Si, the insulator's conduction edge over the channel's valence edge is 1.37 eV below the median of 4 series of measurements (whose values span 0.6 eV), and the barrier for holes is 1.87 eV above the median of 6 series of measurements (whose values span 1.0 eV). This design may miss by another amount.", "this_stack": {"electron_barrier_ev": null, "hole_barrier_ev": null, "r2scan_gap_at_one_k_point_ev": 0.482}, "mean_of_all_stacks": {"electron_barrier_ev": null, "hole_barrier_ev": null, "percent_with_a_gap": 100.0}, "partly_crystallised": false, "strongest_bragg_peak_of_the_cations": 0.162, "mean_atom_of_the_channel_faces": {"bonds_to_insulator_anions": 2.0, "bonds_to_insulator_cations": 0.0, "bonds_along_the_face": 0.0, "share_with_under_four_bonds": 0.0}, "largest_force_left_ev_angstrom": 0.112, "quench_ps": 13.8, "structure_from_learned_potential": {"lattice_angstrom": [[10.88, 0.0, 0.0], [0.0, 10.88, 0.0], [0.0, 0.0, 30.742]], "sites_fractional": [["Si", 0.9752, 0.9764, 0.4454], ["Si", 0.2587, 0.2622, 0.4448], ["Si", 0.0222, 0.531, 0.4432], ["Si", 0.2322, 0.7324, 0.4428], ["Si", 0.5285, 0.0363, 0.4508], ["Si", 0.7468, 0.2328, 0.4419], ["Si", 0.4615, 0.4737, 0.4442], ["Si", 0.7786, 0.7627, 0.4423], ["Si", 0.1214, 0.3756, 0.4004], ["Si", 0.3772, 0.1246, 0.4022], ["Si", 0.1234, 0.8761, 0.3999], ["Si", 0.3705, 0.622, 0.398], ["Si", 0.6254, 0.3782, 0.4024], ["Si", 0.8763, 0.1177, 0.3973], ["Si", 0.6226, 0.8765, 0.4049], ["Si", 0.8816, 0.6284, 0.3961], ["Si", 0.9998, 0.2492, 0.355], ["Si", 0.2521, 0.0007, 0.3562], ["Si", 0.004, 0.754, 0.3529], ["Si", 0.2464, 0.4975, 0.3539], ["Si", 0.5014, 0.2511, 0.356], ["Si", 0.7453, 0.9953, 0.3549], ["Si", 0.501, 0.7512, 0.3568], ["Si", 0.7488, 0.5004, 0.3556], ["Si", 0.125, 0.125, 0.3097], ["Si", 0.375, 0.375, 0.3097], ["Si", 0.125, 0.625, 0.3097], ["Si", 0.375, 0.875, 0.3097], ["Si", 0.625, 0.125, 0.3097], ["Si", 0.875, 0.375, 0.3097], ["Si", 0.625, 0.625, 0.3097], ["Si", 0.875, 0.875, 0.3097], ["Si", 0.0, 0.0, 0.2654], ["Si", 0.25, 0.25, 0.2654], ["Si", 0.0, 0.5, 0.2654], ["Si", 0.25, 0.75, 0.2654], ["Si", 0.5, 0.0, 0.2654], ["Si", 0.75, 0.25, 0.2654], ["Si", 0.5, 0.5, 0.2654], ["Si", 0.75, 0.75, 0.2654], ["Si", 0.125, 0.375, 0.2212], ["Si", 0.375, 0.125, 0.2212], ["Si", 0.125, 0.875, 0.2212], ["Si", 0.375, 0.625, 0.2212], ["Si", 0.625, 0.375, 0.2212], ["Si", 0.875, 0.125, 0.2212], ["Si", 0.625, 0.875, 0.2212], ["Si", 0.875, 0.625, 0.2212], ["Si", 0.0, 0.25, 0.177], ["Si", 0.25, 0.0, 0.177], ["Si", 0.0, 0.75, 0.177], ["Si", 0.25, 0.5, 0.177], ["Si", 0.5, 0.25, 0.177], ["Si", 0.75, 0.0, 0.177], ["Si", 0.5, 0.75, 0.177], ["Si", 0.75, 0.5, 0.177], ["Si", 0.125, 0.125, 0.1327], ["Si", 0.375, 0.375, 0.1327], ["Si", 0.125, 0.625, 0.1327], ["Si", 0.375, 0.875, 0.1327], ["Si", 0.625, 0.125, 0.1327], ["Si", 0.875, 0.375, 0.1327], ["Si", 0.625, 0.625, 0.1327], ["Si", 0.875, 0.875, 0.1327], ["Si", 0.9994, 0.9983, 0.0894], ["Si", 0.2528, 0.2541, 0.0881], ["Si", 0.0064, 0.4911, 0.0894], ["Si", 0.2539, 0.7527, 0.0885], ["Si", 0.5027, 0.9962, 0.0865], ["Si", 0.7501, 0.2555, 0.0887], ["Si", 0.5015, 0.5011, 0.086], ["Si", 0.747, 0.7556, 0.0871], ["Si", 0.1375, 0.3814, 0.0407], ["Si", 0.3818, 0.1323, 0.0454], ["Si", 0.131, 0.8807, 0.0454], ["Si", 0.3813, 0.6365, 0.0417], ["Si", 0.6368, 0.3834, 0.0412], ["Si", 0.8781, 0.1293, 0.0471], ["Si", 0.6296, 0.883, 0.0364], ["Si", 0.8799, 0.6206, 0.0509], ["Si", 0.0302, 0.2241, 0.0046], ["Si", 0.2414, 0.0243, 0.0023], ["Si", 0.0133, 0.7329, 0.0092], ["Si", 0.2331, 0.5452, 0.9968], ["Si", 0.5184, 0.2455, 0.0005], ["Si", 0.7338, 0.0468, 0.9976], ["Si", 0.5283, 0.7276, 0.9919], ["Si", 0.7519, 0.5327, 0.9979], ["B", 0.9433, 0.3217, 0.7689], ["Al", 0.4707, 0.4046, 0.7441], ["O", 0.5265, 0.1425, 0.7156], ["O", 0.5992, 0.2473, 0.5632], ["O", 0.2036, 0.1895, 0.8167], ["O", 0.7831, 0.9511, 0.6643], ["O", 0.8068, 0.0163, 0.9535], ["Al", 0.3091, 0.3324, 0.5937], ["O", 0.2034, 0.6177, 0.8728], ["O", 0.136, 0.1253, 0.987], ["Al", 0.8707, 0.9791, 0.7097], ["Al", 0.8762, 0.4955, 0.9002], ["Al", 0.8236, 0.1155, 0.8077], ["O", 0.5981, 0.8012, 0.5169], ["Al", 0.0386, 0.0006, 0.8717], ["O", 0.8149, 0.015, 0.7636], ["Al", 0.5194, 0.4022, 0.6381], ["Al", 0.995, 0.7004, 0.6017], ["Al", 0.2805, 0.8298, 0.7523], ["O", 0.5715, 0.7012, 0.6908], ["O", 0.9163, 0.5616, 0.5881], ["O", 0.8184, 0.5131, 0.9513], ["O", 0.4159, 0.7698, 0.7297], ["Al", 0.1774, 0.5897, 0.7718], ["Al", 0.2866, 0.8061, 0.5417], ["O", 0.4473, 0.3132, 0.9605], ["O", 0.7395, 0.723, 0.6128], ["B", 0.9016, 0.7188, 0.8425], ["O", 0.3491, 0.6537, 0.5603], ["O", 0.0002, 0.8913, 0.9072], ["O", 0.3135, 0.967, 0.9607], ["O", 0.9095, 0.7857, 0.9781], ["O", 0.2899, 0.7903, 0.4862], ["Al", 0.7763, 0.8826, 0.6134], ["O", 0.9416, 0.8551, 0.6], ["O", 0.4716, 0.5158, 0.7848], ["Al", 0.4067, 0.6247, 0.6941], ["O", 0.053, 0.2881, 0.7438], ["B", 0.6552, 0.6947, 0.5147], ["O", 0.0776, 0.6179, 0.6427], ["Al", 0.4285, 0.1642, 0.6658], ["Al", 0.7459, 0.5542, 0.5843], ["O", 0.3257, 0.0854, 0.8796], ["B", 0.5425, 0.7743, 0.7265], ["O", 0.3031, 0.5364, 0.9492], ["O", 0.1993, 0.2121, 0.4893], ["Al", 0.6968, 0.6418, 0.6604], ["O", 0.1704, 0.4504, 0.8045], ["O", 0.3046, 0.0925, 0.697], ["O", 0.485, 0.7414, 0.937], ["Al", 0.1613, 0.6664, 0.6893], ["O", 0.2019, 0.9637, 0.5461], ["O", 0.0257, 0.0573, 0.6961], ["Al", 0.1628, 0.4669, 0.8651], ["Al", 0.962, 0.2751, 0.9081], ["O", 0.1972, 0.9743, 0.6277], ["Al", 0.6665, 0.2306, 0.7046], ["Al", 0.1339, 0.1047, 0.5237], ["O", 0.0639, 0.1584, 0.8894], ["Al", 0.2403, 0.6203, 0.6019], ["O", 0.6402, 0.1356, 0.4559], ["O", 0.487, 0.534, 0.4908], ["O", 0.1695, 0.9433, 0.8426], ["O", 0.905, 0.2508, 0.8022], ["Al", 0.8895, 0.3818, 0.5171], ["Al", 0.6177, 0.1299, 0.603], ["O", 0.45, 0.5212, 0.8842], ["O", 0.0251, 0.0362, 0.4893], ["O", 0.6637, 0.9765, 0.5833], ["O", 0.4765, 0.4759, 0.6917], ["O", 0.7865, 0.2059, 0.5932], ["O", 0.9905, 0.3369, 0.5607], ["O", 0.8307, 0.6164, 0.6865], ["O", 0.4906, 0.0165, 0.5012], ["O", 0.3641, 0.3644, 0.457], ["Al", 0.1787, 0.9907, 0.6837], ["O", 0.7419, 0.6708, 0.4842], ["Al", 0.908, 0.8915, 0.7928], ["O", 0.3116, 0.8017, 0.8868], ["O", 0.3488, 0.2895, 0.7535], ["O", 0.822, 0.2725, 0.4854], ["O", 0.7575, 0.6168, 0.7703], ["O", 0.0122, 0.7649, 0.8273], ["Al", 0.1781, 0.7734, 0.8493], ["O", 0.929, 0.0134, 0.8313], ["O", 0.233, 0.731, 0.7949], ["O", 0.1434, 0.7488, 0.5776], ["Al", 0.5287, 0.1075, 0.8557], ["O", 0.5201, 0.9573, 0.8853], ["O", 0.6304, 0.6079, 0.5482], ["O", 0.2669, 0.3493, 0.8862], ["O", 0.689, 0.1508, 0.8382], ["O", 0.6138, 0.8244, 0.7569], ["O", 0.0014, 0.2971, 0.6424], ["O", 0.8758, 0.868, 0.4601], ["O", 0.267, 0.1857, 0.5743], ["Al", 0.5908, 0.8029, 0.8937], ["O", 0.7359, 0.8061, 0.9103], ["O", 0.6686, 0.4406, 0.8293], ["Al", 0.8942, 0.6644, 0.7334], ["Al", 0.1979, 0.3056, 0.7763], ["Al", 0.3454, 0.646, 0.9086], ["Al", 0.3958, 0.1162, 0.7493], ["Al", 0.214, 0.2029, 0.8748], ["O", 0.4627, 0.0797, 0.6192], ["O", 0.8834, 0.4238, 0.7579], ["Al", 0.9793, 0.2187, 0.6932], ["O", 0.3054, 0.6636, 0.6521], ["O", 0.8233, 0.1932, 0.7048], ["O", 0.7602, 0.4031, 0.5558], ["O", 0.1937, 0.4567, 0.5964], ["O", 0.5281, 0.2683, 0.8788], ["Al", 0.5436, 0.9257, 0.5437], ["O", 0.4432, 0.1003, 0.807], ["Al", 0.0311, 0.4409, 0.6049], ["O", 0.6218, 0.1434, 0.9841], ["O", 0.2698, 0.5797, 0.7253], ["O", 0.8071, 0.7952, 0.824], ["O", 0.1294, 0.6293, 0.4575], ["Al", 0.5337, 0.5422, 0.8356], ["Al", 0.3208, 0.0326, 0.5886], ["Al", 0.9482, 0.2124, 0.5935], ["O", 0.5798, 0.7009, 0.843], ["O", 0.3744, 0.306, 0.6464], ["O", 0.403, 0.8958, 0.5705], ["O", 0.1173, 0.6394, 0.9873], ["O", 0.6059, 0.2544, 0.6511], ["O", 0.296, 0.9819, 0.7677], ["O", 0.1816, 0.8336, 0.7063], ["Al", 0.7325, 0.4558, 0.7743], ["O", 0.6519, 0.5075, 0.6304], ["O", 0.0257, 0.4211, 0.8905], ["Al", 0.4209, 0.3723, 0.9095], ["O", 0.8159, 0.3343, 0.8898], ["Al", 0.6814, 0.3034, 0.861], ["O", 0.9603, 0.4951, 0.4892], ["Al", 0.4702, 0.554, 0.5455], ["Al", 0.8614, 0.8734, 0.9348], ["Al", 0.3651, 0.9433, 0.909], ["O", 0.0256, 0.0875, 0.5742], ["Al", 0.0835, 0.9366, 0.5867], ["O", 0.634, 0.623, 0.9888], ["Al", 0.2863, 0.0423, 0.8209], ["B", 0.7136, 0.2889, 0.568], ["O", 0.9161, 0.8297, 0.739], ["O", 0.442, 0.4368, 0.5854], ["Al", 0.6773, 0.7356, 0.7978], ["O", 0.634, 0.3529, 0.7437], ["O", 0.8801, 0.6159, 0.8641], ["O", 0.0523, 0.6249, 0.7371], ["O", 0.959, 0.2765, 0.9628]]}, "structure_after_r2scan": {"lattice_angstrom": [[10.88, 0.0, 0.0], [0.0, 10.88, 0.0], [0.0, 0.0, 30.742]], "sites_fractional": [["Si", 0.9713, 0.9736, 0.4431], ["Si", 0.2567, 0.2593, 0.443], ["Si", 0.0181, 0.527, 0.4415], ["Si", 0.2269, 0.728, 0.441], ["Si", 0.5233, 0.0319, 0.4478], ["Si", 0.741, 0.228, 0.4405], ["Si", 0.4577, 0.4717, 0.4425], ["Si", 0.7746, 0.7614, 0.4406], ["Si", 0.1186, 0.3726, 0.4], ["Si", 0.3738, 0.1221, 0.4009], ["Si", 0.121, 0.8741, 0.3994], ["Si", 0.3679, 0.6203, 0.3973], ["Si", 0.6232, 0.3772, 0.4027], ["Si", 0.874, 0.117, 0.3966], ["Si", 0.6188, 0.8733, 0.4039], ["Si", 0.8783, 0.626, 0.3955], ["Si", 0.9979, 0.2475, 0.3542], ["Si", 0.2496, 0.9984, 0.3553], ["Si", 0.0017, 0.752, 0.3524], ["Si", 0.2441, 0.4954, 0.3534], ["Si", 0.4998, 0.25, 0.3556], ["Si", 0.7437, 0.9936, 0.3544], ["Si", 0.4987, 0.7488, 0.3558], ["Si", 0.7468, 0.4982, 0.3549], ["Si", 0.125, 0.125, 0.3097], ["Si", 0.375, 0.375, 0.3097], ["Si", 0.125, 0.625, 0.3097], ["Si", 0.375, 0.875, 0.3097], ["Si", 0.625, 0.125, 0.3097], ["Si", 0.875, 0.375, 0.3097], ["Si", 0.625, 0.625, 0.3097], ["Si", 0.875, 0.875, 0.3097], ["Si", 0.0, 0.0, 0.2654], ["Si", 0.25, 0.25, 0.2654], ["Si", 0.0, 0.5, 0.2654], ["Si", 0.25, 0.75, 0.2654], ["Si", 0.5, 0.0, 0.2654], ["Si", 0.75, 0.25, 0.2654], ["Si", 0.5, 0.5, 0.2654], ["Si", 0.75, 0.75, 0.2654], ["Si", 0.125, 0.375, 0.2212], ["Si", 0.375, 0.125, 0.2212], ["Si", 0.125, 0.875, 0.2212], ["Si", 0.375, 0.625, 0.2212], ["Si", 0.625, 0.375, 0.2212], ["Si", 0.875, 0.125, 0.2212], ["Si", 0.625, 0.875, 0.2212], ["Si", 0.875, 0.625, 0.2212], ["Si", 0.0, 0.25, 0.177], ["Si", 0.25, 0.0, 0.177], ["Si", 0.0, 0.75, 0.177], ["Si", 0.25, 0.5, 0.177], ["Si", 0.5, 0.25, 0.177], ["Si", 0.75, 0.0, 0.177], ["Si", 0.5, 0.75, 0.177], ["Si", 0.75, 0.5, 0.177], ["Si", 0.125, 0.125, 0.1327], ["Si", 0.375, 0.375, 0.1327], ["Si", 0.125, 0.625, 0.1327], ["Si", 0.375, 0.875, 0.1327], ["Si", 0.625, 0.125, 0.1327], ["Si", 0.875, 0.375, 0.1327], ["Si", 0.625, 0.625, 0.1327], ["Si", 0.875, 0.875, 0.1327], ["Si", 0.9985, 0.9976, 0.089], ["Si", 0.2527, 0.2533, 0.0879], ["Si", 0.0041, 0.492, 0.0891], ["Si", 0.2517, 0.7534, 0.0879], ["Si", 0.5018, 0.996, 0.0864], ["Si", 0.7504, 0.2546, 0.0884], ["Si", 0.5016, 0.5004, 0.0861], ["Si", 0.7472, 0.7541, 0.0866], ["Si", 0.1332, 0.3782, 0.0405], ["Si", 0.3798, 0.1295, 0.0447], ["Si", 0.1257, 0.8775, 0.0439], ["Si", 0.377, 0.6324, 0.0414], ["Si", 0.6336, 0.3806, 0.0406], ["Si", 0.8749, 0.1262, 0.0462], ["Si", 0.6276, 0.8817, 0.0355], ["Si", 0.8771, 0.6187, 0.0491], ["Si", 0.0259, 0.222, 0.0039], ["Si", 0.2359, 0.0233, 0.0026], ["Si", 0.0131, 0.7263, 0.0067], ["Si", 0.2306, 0.5375, 0.9971], ["Si", 0.5176, 0.2404, 1.0], ["Si", 0.7323, 0.0438, 0.9958], ["Si", 0.5225, 0.7246, 0.9924], ["Si", 0.7438, 0.5304, 0.9976], ["B", 0.9265, 0.3182, 0.7686], ["Al", 0.4539, 0.4034, 0.7435], ["O", 0.5101, 0.1418, 0.7147], ["O", 0.5865, 0.243, 0.5621], ["O", 0.1893, 0.1877, 0.8165], ["O", 0.773, 0.9468, 0.6633], ["O", 0.8073, 0.0098, 0.9519], ["Al", 0.2965, 0.3302, 0.5921], ["O", 0.1845, 0.6156, 0.8737], ["O", 0.132, 0.1244, 0.985], ["Al", 0.8576, 0.9706, 0.7095], ["Al", 0.8611, 0.4899, 0.8993], ["Al", 0.8047, 0.1113, 0.8074], ["O", 0.5859, 0.7954, 0.5165], ["Al", 0.0232, 0.9974, 0.8706], ["O", 0.8022, 0.0118, 0.7626], ["Al", 0.5048, 0.4001, 0.6371], ["Al", 0.9815, 0.6968, 0.6014], ["Al", 0.2639, 0.8267, 0.7527], ["O", 0.554, 0.6993, 0.689], ["O", 0.9044, 0.5565, 0.5875], ["O", 0.8079, 0.5063, 0.9506], ["O", 0.3994, 0.7676, 0.729], ["Al", 0.1607, 0.5882, 0.7723], ["Al", 0.2781, 0.8044, 0.5398], ["O", 0.443, 0.3089, 0.9606], ["O", 0.7268, 0.7199, 0.6119], ["B", 0.8831, 0.7135, 0.8415], ["O", 0.3387, 0.6528, 0.56], ["O", 0.9914, 0.8769, 0.9024], ["O", 0.3056, 0.9653, 0.9603], ["O", 0.911, 0.7704, 0.9731], ["O", 0.2823, 0.7872, 0.4849], ["Al", 0.7632, 0.8794, 0.6122], ["O", 0.9285, 0.8513, 0.5985], ["O", 0.4592, 0.5176, 0.783], ["Al", 0.3896, 0.6217, 0.6937], ["O", 0.0373, 0.2865, 0.7432], ["B", 0.6472, 0.6916, 0.5134], ["O", 0.0613, 0.6177, 0.6431], ["Al", 0.4127, 0.1626, 0.6652], ["Al", 0.7341, 0.5473, 0.5832], ["O", 0.311, 0.0799, 0.8785], ["B", 0.5259, 0.771, 0.7254], ["O", 0.3006, 0.5212, 0.9477], ["O", 0.1985, 0.2076, 0.488], ["Al", 0.6818, 0.6397, 0.6594], ["O", 0.1548, 0.4487, 0.8044], ["O", 0.2887, 0.0911, 0.6962], ["O", 0.4717, 0.741, 0.9363], ["Al", 0.1452, 0.664, 0.6893], ["O", 0.1914, 0.959, 0.5453], ["O", 0.0102, 0.054, 0.6953], ["Al", 0.147, 0.4639, 0.8656], ["Al", 0.9454, 0.27, 0.9078], ["O", 0.1834, 0.9698, 0.627], ["Al", 0.6507, 0.23, 0.7039], ["Al", 0.1278, 0.1013, 0.5214], ["O", 0.0482, 0.1539, 0.8879], ["Al", 0.2277, 0.6187, 0.6007], ["O", 0.6356, 0.1296, 0.4542], ["O", 0.4763, 0.5354, 0.4895], ["O", 0.151, 0.941, 0.8397], ["O", 0.8896, 0.2439, 0.8007], ["Al", 0.8805, 0.3768, 0.5151], ["Al", 0.6044, 0.1267, 0.6024], ["O", 0.4307, 0.5222, 0.8824], ["O", 0.0204, 0.0338, 0.4873], ["O", 0.6505, 0.9734, 0.5826], ["O", 0.4594, 0.4734, 0.6907], ["O", 0.7742, 0.2, 0.5914], ["O", 0.9791, 0.3321, 0.5595], ["O", 0.8148, 0.6162, 0.686], ["O", 0.4821, 0.0117, 0.4983], ["O", 0.3621, 0.3612, 0.4555], ["Al", 0.1637, 0.988, 0.683], ["O", 0.7361, 0.6714, 0.4834], ["Al", 0.8935, 0.8871, 0.7927], ["O", 0.2945, 0.7999, 0.8862], ["O", 0.3315, 0.2891, 0.7525], ["O", 0.8115, 0.2649, 0.4855], ["O", 0.7397, 0.6126, 0.7696], ["O", 0.9941, 0.7575, 0.8254], ["Al", 0.157, 0.772, 0.8507], ["O", 0.9093, 0.0089, 0.8314], ["O", 0.2161, 0.7289, 0.7953], ["O", 0.1296, 0.7439, 0.5768], ["Al", 0.5077, 0.109, 0.8563], ["O", 0.5058, 0.9537, 0.8835], ["O", 0.6222, 0.603, 0.5467], ["O", 0.2495, 0.3467, 0.8866], ["O", 0.6694, 0.1491, 0.8371], ["O", 0.5993, 0.8191, 0.7554], ["O", 0.9873, 0.2932, 0.6411], ["O", 0.8709, 0.8664, 0.4587], ["O", 0.2558, 0.1821, 0.5737], ["Al", 0.5788, 0.8011, 0.8939], ["O", 0.7262, 0.8054, 0.9079], ["O", 0.6494, 0.4358, 0.829], ["Al", 0.8777, 0.6578, 0.7336], ["Al", 0.1815, 0.3035, 0.7765], ["Al", 0.3312, 0.6458, 0.9088], ["Al", 0.3803, 0.1149, 0.749], ["Al", 0.2002, 0.1992, 0.8754], ["O", 0.4492, 0.0766, 0.6192], ["O", 0.8657, 0.4207, 0.7585], ["Al", 0.9633, 0.2162, 0.6925], ["O", 0.2894, 0.6596, 0.6516], ["O", 0.8074, 0.1977, 0.7037], ["O", 0.7496, 0.3977, 0.5545], ["O", 0.1798, 0.4549, 0.5956], ["O", 0.5068, 0.2676, 0.8786], ["Al", 0.5332, 0.9233, 0.5412], ["O", 0.4271, 0.0991, 0.8062], ["Al", 0.0175, 0.4346, 0.6035], ["O", 0.621, 0.1407, 0.9808], ["O", 0.2534, 0.5793, 0.7254], ["O", 0.7902, 0.7913, 0.8225], ["O", 0.1247, 0.6249, 0.4565], ["Al", 0.516, 0.5397, 0.835], ["Al", 0.3083, 0.0287, 0.5881], ["Al", 0.9362, 0.2065, 0.5918], ["O", 0.5644, 0.6982, 0.8424], ["O", 0.3604, 0.3036, 0.6448], ["O", 0.3931, 0.8951, 0.569], ["O", 0.1203, 0.6354, 0.9839], ["O", 0.5912, 0.2524, 0.6501], ["O", 0.2817, 0.9797, 0.7668], ["O", 0.1665, 0.8314, 0.7059], ["Al", 0.7141, 0.452, 0.7746], ["O", 0.6384, 0.5043, 0.6296], ["O", 0.0081, 0.4153, 0.888], ["Al", 0.3955, 0.3846, 0.9148], ["O", 0.7993, 0.3288, 0.8889], ["Al", 0.6605, 0.2996, 0.8622], ["O", 0.9534, 0.4879, 0.4871], ["Al", 0.4598, 0.5533, 0.5439], ["Al", 0.8552, 0.8646, 0.9334], ["Al", 0.3538, 0.9383, 0.9091], ["O", 0.0151, 0.083, 0.5725], ["Al", 0.0713, 0.9324, 0.585], ["O", 0.6272, 0.6205, 0.9843], ["Al", 0.2708, 0.0394, 0.8203], ["B", 0.7017, 0.2834, 0.566], ["O", 0.9005, 0.8242, 0.7387], ["O", 0.429, 0.4356, 0.5842], ["Al", 0.6601, 0.7315, 0.7972], ["O", 0.6163, 0.3517, 0.7428], ["O", 0.8604, 0.6091, 0.862], ["O", 0.0361, 0.6197, 0.7369], ["O", 0.9532, 0.2739, 0.962]]}, "definitions": "The barrier for holes is the channel's valence edge less the insulator's, and that for electrons is the insulator's conduction edge less the channel's. By our own rule, the glass's valence edge passes over one filled level for every 20 anions, which in oxides usually puts it 0.2 to 0.7 eV under the highest, and with nitrogen can put it further. Its conduction edge passes over up to as many empty levels that are spread over fewer than ten atoms.", "run_times": ["r²SCAN and HSE06 on the channel's crystal in our DFT code (8 atoms): 26 s on 16 vCPUs (Intel Xeon).", "melt, quench and vibrations of the glass with PET-MAD, 6 runs (125 atoms): 1,231 to 2,042 s each on 4 vCPUs (AMD EPYC, Intel Xeon).", "r²SCAN relaxation of the glass in our DFT code, 6 runs (125 atoms): 107 to 1,003 s each on 16 vCPUs (AMD EPYC, Intel Xeon).", "levels of the glass in our DFT code, once with HSE06 and twice with dielectric-dependent PBE0, 6 runs (125 atoms): 132 to 288 s each on 16 vCPUs (AMD EPYC, Intel Xeon).", "melt and quench of the insulator on the channel with PET-MAD, 10 runs (239 atoms): 519 to 1,408 s each on 16 vCPUs (AMD EPYC, Intel Xeon).", "r²SCAN relaxation of the stack in our DFT code, 10 runs (239 atoms): 69 to 215 s each on 16 vCPUs (AMD EPYC, Intel Xeon)."]}